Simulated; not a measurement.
{"material": "amorphous Si₃₉Te₆₁", "family": "selector and phase-change alloys", "design": {"base": "Te", "second": "Si", "second_percent": 39, "third": null, "third_percent": 0, "fourth": null, "fourth_percent": 0}, "nominal_atomic_percent": {"Si": 39.0, "Te": 61.0}, "method": "One cell of this glass, which learned potentials quenched from the melt and DFT then relaxed. One cell's values scatter about the glass's. The melts were cooled under a load, which was chosen to bring six trial glasses near their measured densities. So fast a quench leaves more disorder than a real glass has, and the composition may really crystallise or unmix. VASP then calculated the cells in r²SCAN+rVV10 at one k-point, without spin. A cell counts as relaxed if no force is over 0.15 eV/Å. A learned potential proposes how the ions follow a strain or a field, and directions in which it slides are pinned. That can leave one cell's modulus a fifth too high. The moduli are Voigt's averages, an upper bound. Neighbours are counted within 0.4 Å of the sum of their covalent radii but not across four-membered rings, and their means are over the atoms. The mean bond length averages each kind of bond's median. The formation energy is from the elements' crystals and molecules, whose runs had their own cutoff and k-meshes, with no correction. The electrons' responses are plain r²SCAN's. The spectrum is of independent electrons on a finer mesh, with the empty bands raised by HSE06's shift. Tauc's line is fitted where α is 100,000 to 400,000 per cm. The index is at 1550 nm, from that spectrum alone. The index leaves out the defects' absorption, below the Tauc gap or under 0.25 eV in r²SCAN. A nearly gapless cell's index can be a fifth from the others'.", "check_against_measurements": {"summary": "Against measurements on chalcogenide films and glasses, this method's mean error, and its root-mean-square error in a change, were: density 3% low and 4% (32 cases, and 1 with no value); Young's modulus 14% low and 20% (32 cases); index 7% high and 11% (18 cases); dielectric constant κ 4% high and 24% (8 cases, and 2 with no value); Tauc gap 22% low and 29% (27 cases). Over amorphous materials of all sorts, they were 1% high and 2% for 50 bond lengths, and 1% high and 13% for 53 coordination numbers. Between like materials the Tauc gap did no better than predicting no change. There were too few cases to judge dielectric constant κ. No formation energy or thermal conductivity was compared.", "properties": {"density": {"bar": "met", "least_change_taken_as_resolved": "10%"}, "Young's modulus": {"bar": "missed, with an error in a change of 20%, against a bar of 13% and 44% for predicting no change", "least_change_taken_as_resolved": "22%"}, "refractive index": {"bar": "missed, with an error in a change of 11%, against a bar of 3.5% and 22% for predicting no change", "least_change_taken_as_resolved": "13%"}, "mean bond length": {"bar": "missed, with an error in a change of 2.7% among films, against a bar of 2% and 22% for predicting no change", "least_change_taken_as_resolved": "4%"}, "mean coordination number": {"bar": "missed, with an error in a change of 13% (15% among films), against a bar of 10% and 69% for predicting no change", "least_change_taken_as_resolved": "17%"}}, "failed": {"Tauc gap, between like materials": "an error in a change of 29%, against a bar of 9% and 24% for predicting no change"}}, "atoms_in_the_cell": {"Si": 39, "Te": 61}, "density_g_per_cm3": 4.276, "youngs_modulus_gpa": 18.405, "mean_coordination": 2.8, "mean_bond_length_angstrom": 2.52, "formation_energy_ev_per_atom": 0.019, "static_dielectric_constant": 10.527, "refractive_index": 2.958, "tauc_gap_ev": 1.209, "bulk_modulus_gpa": 15.245, "shear_modulus_gpa": 7.085, "electronic_dielectric_constant": 8.087, "hse06_gap_between_levels_at_gamma_ev": 1.081, "failures": [], "structure_from_the_learned_potential": {"cubic_cell_side_angstrom": 15.192, "positions_angstrom": {"Si": [[8.793, 3.658, 0.149], [1.568, 5.74, 9.967], [6.466, 11.244, 13.0], [7.295, 11.708, 5.872], [10.321, 7.116, 13.62], [5.967, 2.233, 13.898], [9.63, 2.382, 6.035], [13.63, 11.342, 7.181], [2.646, 12.154, 2.23], [0.2, 10.35, 1.542], [9.016, 9.008, 14.043], [8.796, 10.416, 7.134], [7.372, 14.868, 6.103], [0.323, 13.713, 9.336], [5.568, 10.768, 4.566], [0.16, 11.664, 10.505], [2.158, 2.549, 4.511], [15.02, 4.118, 10.118], [10.704, 9.365, 6.21], [3.356, 12.501, 10.886], [8.278, 2.47, 4.036], [12.589, 9.408, 0.134], [6.968, 7.016, 6.594], [5.309, 7.734, 5.024], [14.531, 1.696, 3.364], [12.043, 10.88, 8.854], [9.508, 2.61, 13.325], [8.287, 13.844, 15.097], [14.295, 0.328, 10.209], [2.086, 3.94, 13.076], [3.888, 4.958, 6.667], [8.838, 6.1, 5.445], [15.104, 3.221, 12.302], [9.953, 15.114, 1.124], [9.297, 2.089, 1.917], [1.957, 0.79, 1.748], [1.167, 9.777, 9.511], [12.322, 1.026, 3.708], [11.106, 3.853, 12.137]], "Te": [[1.276, 0.109, 4.208], [3.44, 2.767, 2.322], [6.763, 7.987, 14.576], [3.646, 6.608, 0.553], [11.829, 15.077, 10.233], [10.338, 4.662, 6.86], [11.623, 0.819, 6.104], [14.529, 13.678, 7.002], [6.635, 0.525, 0.463], [0.006, 2.093, 8.588], [10.083, 5.84, 0.631], [11.571, 3.136, 2.568], [11.744, 2.883, 9.904], [2.679, 13.967, 0.442], [13.97, 11.503, 14.969], [2.749, 14.42, 9.347], [4.692, 12.88, 3.498], [12.942, 11.329, 11.173], [11.919, 14.105, 2.35], [2.0, 6.396, 7.569], [15.159, 3.816, 4.569], [9.884, 12.189, 8.614], [6.085, 5.035, 7.898], [13.118, 4.117, 13.714], [3.821, 5.819, 4.281], [3.572, 4.911, 11.241], [10.332, 7.794, 4.299], [6.176, 1.146, 4.424], [14.922, 1.594, 0.892], [9.614, 5.856, 11.591], [7.652, 4.886, 3.584], [6.835, 11.774, 0.291], [0.289, 9.605, 7.14], [0.479, 11.896, 3.542], [1.506, 12.104, 12.578], [13.017, 5.529, 9.744], [11.661, 8.445, 8.357], [0.564, 7.846, 11.04], [13.974, 8.318, 1.979], [3.463, 1.775, 13.57], [12.271, 11.033, 5.09], [3.679, 10.323, 9.623], [6.007, 13.228, 7.441], [2.649, 9.95, 0.984], [6.387, 8.9, 3.058], [10.211, 10.071, 0.81], [3.871, 9.565, 5.955], [1.333, 5.493, 14.883], [6.367, 4.367, 15.127], [0.052, 0.714, 12.512], [5.597, 13.293, 11.791], [8.762, 10.603, 12.042], [7.445, 8.702, 8.432], [9.689, 13.48, 12.988], [11.012, 0.641, 14.052], [3.332, 2.505, 6.717], [5.106, 9.182, 12.651], [8.33, 1.211, 7.851], [12.616, 8.02, 13.234], [8.809, 13.331, 4.665], [7.503, 2.03, 11.879]]}}, "structure_relaxed_by_dft": {"cubic_cell_side_angstrom": 15.108, "positions_angstrom": {"Si": [[8.763, 3.616, 0.145], [1.62, 5.671, 9.938], [6.47, 11.208, 12.872], [7.182, 11.678, 5.831], [10.283, 7.07, 13.505], [5.915, 2.174, 13.867], [9.52, 2.377, 6.043], [13.554, 11.25, 7.208], [2.653, 12.101, 2.206], [0.287, 10.222, 1.547], [8.981, 8.947, 13.942], [8.658, 10.401, 7.107], [7.218, 14.831, 6.059], [0.337, 13.635, 9.335], [5.541, 10.751, 4.446], [0.189, 11.58, 10.471], [2.169, 2.535, 4.499], [14.94, 4.104, 10.063], [10.564, 9.371, 6.203], [3.37, 12.492, 10.832], [8.231, 2.491, 4.0], [12.562, 9.299, 0.078], [6.865, 7.029, 6.56], [5.224, 7.699, 4.958], [14.437, 1.65, 3.404], [11.923, 10.921, 8.861], [9.489, 2.598, 13.238], [8.3, 13.74, 14.997], [14.112, 0.272, 10.15], [2.077, 3.854, 12.968], [3.856, 4.912, 6.624], [8.743, 6.122, 5.45], [14.979, 3.201, 12.241], [9.922, 15.005, 1.133], [9.247, 2.044, 1.901], [1.924, 0.808, 1.685], [1.221, 9.707, 9.508], [12.237, 0.993, 3.746], [11.048, 3.876, 12.023]], "Te": [[1.314, 0.111, 4.153], [3.449, 2.746, 2.29], [6.703, 7.905, 14.413], [3.645, 6.618, 0.544], [11.645, 15.005, 10.091], [10.143, 4.659, 6.928], [11.531, 0.824, 6.138], [14.627, 13.503, 6.934], [6.632, 0.504, 0.534], [15.082, 2.031, 8.569], [10.029, 5.803, 0.611], [11.53, 3.085, 2.543], [11.704, 2.895, 9.82], [2.569, 13.874, 0.394], [13.939, 11.409, 14.93], [2.699, 14.535, 9.493], [4.742, 12.883, 3.348], [12.892, 11.28, 11.173], [11.846, 13.977, 2.395], [1.954, 6.311, 7.51], [15.074, 3.792, 4.587], [9.756, 12.217, 8.538], [6.056, 5.011, 7.839], [13.03, 4.159, 13.639], [3.786, 5.742, 4.215], [3.611, 4.618, 11.073], [10.311, 7.745, 4.326], [6.08, 1.285, 4.431], [14.765, 1.621, 0.916], [9.5, 5.844, 11.496], [7.669, 4.907, 3.522], [6.793, 11.712, 0.256], [0.15, 9.36, 7.236], [0.569, 11.696, 3.606], [1.559, 11.989, 12.544], [13.021, 5.568, 9.571], [11.458, 8.489, 8.4], [1.07, 7.825, 11.217], [13.984, 8.16, 1.872], [3.423, 1.688, 13.585], [12.217, 10.963, 5.094], [3.705, 10.413, 9.427], [5.754, 13.193, 7.3], [2.743, 9.905, 0.96], [6.362, 8.831, 2.995], [10.214, 9.98, 0.807], [3.738, 9.579, 5.729], [1.375, 5.465, 14.728], [6.328, 4.31, 15.104], [15.014, 0.694, 12.47], [5.618, 13.276, 11.691], [8.776, 10.559, 11.948], [7.306, 8.695, 8.415], [9.717, 13.431, 12.89], [11.039, 0.662, 13.999], [3.297, 2.452, 6.725], [5.072, 9.171, 12.515], [8.231, 1.157, 7.847], [12.597, 7.927, 13.08], [8.678, 13.323, 4.617], [7.468, 1.949, 11.854]]}}, "run_times": ["melt and quench on a learned NEP in LAMMPS, and an anneal on PET-MAD-S 1.6, 6 runs (100 atoms): 604 to 713 s each on 4 vCPUs (AMD EPYC).", "r²SCAN+rVV10 relaxation in VASP, 6 runs (100 atoms): 422 to 816 s each on 16 vCPUs (AMD EPYC, Intel Xeon).", "r²SCAN response to a field in VASP, 4 runs (100 atoms): 1,151 to 1,958 s each on 16 vCPUs (AMD EPYC, Intel Xeon).", "r²SCAN+rVV10 force constants in VASP, 4 runs (100 atoms): 496 to 1,152 s each on 16 vCPUs (AMD EPYC, Intel Xeon).", "r²SCAN+rVV10 elastic constants in VASP, 6 runs (100 atoms): 764 to 1,088 s each on 16 vCPUs (AMD EPYC, Intel Xeon).", "HSE06 levels in VASP, 4 runs (100 atoms): 130 to 234 s each on 16 vCPUs (AMD EPYC, Intel Xeon).", "r²SCAN optical spectrum in VASP, 4 runs (100 atoms): 434 to 732 s each on 16 vCPUs (AMD EPYC, Intel Xeon)."]}